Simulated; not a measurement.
{"formula": "Ni5SnO4(BO3)2", "space_group": "Pnma", "property": "infrared spectrum", "method": {"name": "r²SCAN+U (U = 2.4 eV on Ni), from the harmonic vibrations at Γ and the Born charges, with those charges from Berry phases, and with the electronic permittivity in HSE06", "program": "dft", "known_error": "In our tests of r²SCAN on 200 measured infrared and Raman lines of 41 crystals, half of the frequencies were within 1.6% and nine in ten within 7%, soft ones worst, but no intensity was compared with a measurement; none of those tests was on a magnet."}, "notes": ["In our tests HSE06's electronic permittivity was 5% below the measured one in MnO, and 7 to 25% below PBEsol+U's in four oxides.", "By symmetry, the optical modes are 31Ag + 20B1g + 31B2g + 20B3g, seen in Raman spectra alone; 33B1u + 22B2u + 33B3u, seen in infrared spectra alone; and 23Au, seen in neither.", "Only a few kinds of bond are examined in naming a mode's motion, so it may also stretch others.", "The lines are at their harmonic, transverse frequencies. Stability away from Γ wasn't calculated. Intensities are areas, averaged over directions and for a mole of the formula as it's written. A relative one has the largest as 100, and is null where symmetry forbids the line. Brackets give the direction of the field that is absorbed. Only the main shares of the kinetic energy are given.", "The values leave out spin–orbit coupling.", "The remaining notes are on the crystal's structure and ground state.", "In our tests on oxides of divalent Mn or Ni, the gap in r²SCAN with a U was mostly too narrow, by up to 1.8 eV.", "r²SCAN+U can choose the wrong magnetic order, or give one to a crystal that really has none."], "structure": {"cell": {"a": 9.314, "b": 6.115, "c": 12.295}, "sites": [["Ni", "4a", 0, 0, 0], ["Ni", "4c", 0.0091, 0.25, 0.499], ["Ni", "4c", 0.2601, 0.25, 0.386], ["Ni", "8d", 0.0024, 0.5046, 0.7176], ["Sn", "4c", 0.2404, 0.25, 0.8837], ["B", "4c", 0.2272, 0.25, 0.1423], ["B", "4c", 0.2773, 0.25, 0.6365], ["O", "4c", 0.13, 0.25, 0.6411], ["O", "4c", 0.1505, 0.25, 0.0439], ["O", "4c", 0.1509, 0.25, 0.2377], ["O", "4c", 0.3531, 0.25, 0.5409], ["O", "4c", 0.3535, 0.25, 0.7347], ["O", "4c", 0.3752, 0.25, 0.1409], ["O", "8d", 0.1045, 0.0006, 0.8568], ["O", "8d", 0.1114, 0.51, 0.4221]], "relaxed_in": "r²SCAN+U (U = 2.4 eV on Ni)", "starting_structure": "a measured one from the Crystallography Open Database"}, "values": {"infrared_active_lines": 88, "strongest_line_cm-1": 1257, "its_intensity_km_per_mol": 1691, "total_intensity_km_per_mol": 12375, "highest_polar_longitudinal_frequency_cm-1": 1359, "lines": [{"frequency_cm-1": 69, "symmetry": "Au", "relative_intensity": null, "raman_active": false, "kinetic_energy": "Ni 50%, Sn 26%, O 23%"}, {"frequency_cm-1": 88, "symmetry": "B1g", "relative_intensity": null, "raman_active": true, "kinetic_energy": "Ni 49%, Sn 27%, O 23%"}, {"frequency_cm-1": 108, "symmetry": "Au", "relative_intensity": null, "raman_active": false, "kinetic_energy": "Ni 73%, O 24%"}, {"frequency_cm-1": 113, "symmetry": "B1u (∥ c)", "relative_intensity": 0, "raman_active": false, "kinetic_energy": "Ni 48%, Sn 32%, O 19%"}, {"frequency_cm-1": 118, "symmetry": "B3g", "relative_intensity": null, "raman_active": true, "kinetic_energy": "Sn 45%, Ni 35%, O 19%"}, {"frequency_cm-1": 121, "symmetry": "Ag", "relative_intensity": null, "raman_active": true, "kinetic_energy": "Ni 54%, Sn 23%, O 20%"}, {"frequency_cm-1": 126, "symmetry": "B2u (∥ b)", "relative_intensity": 0, "raman_active": false, "kinetic_energy": "Ni 78%, O 21%"}, {"frequency_cm-1": 129, "symmetry": "B3g", "relative_intensity": null, "raman_active": true, "kinetic_energy": "Ni 73%, O 16%"}, {"frequency_cm-1": 129, "symmetry": "B3u (∥ a)", "relative_intensity": 0, "raman_active": false, "kinetic_energy": "Sn 68%, Ni 22%"}, {"frequency_cm-1": 134, "symmetry": "B2g", "relative_intensity": null, "raman_active": true, "kinetic_energy": "Sn 70%, Ni 20%"}, {"frequency_cm-1": 134, "symmetry": "Ag", "relative_intensity": null, "raman_active": true, "kinetic_energy": "Sn 74%"}, {"frequency_cm-1": 135, "symmetry": "B1u (∥ c)", "relative_intensity": 0, "raman_active": false, "kinetic_energy": "Ni 58%, Sn 34%"}, {"frequency_cm-1": 139, "symmetry": "B3u (∥ a)", "relative_intensity": 0, "raman_active": false, "kinetic_energy": "Ni 85%"}, {"frequency_cm-1": 151, "symmetry": "B1g", "relative_intensity": null, "raman_active": true, "kinetic_energy": "Ni 61%, Sn 26%"}, {"frequency_cm-1": 153, "symmetry": "Au", "relative_intensity": null, "raman_active": false, "kinetic_energy": "Ni 74%, Sn 16%"}, {"frequency_cm-1": 157, "symmetry": "B1u (∥ c)", "relative_intensity": 0, "raman_active": false, "kinetic_energy": "Ni 59%, Sn 21%, O 18%"}, {"frequency_cm-1": 161, "symmetry": "B2u (∥ b)", "relative_intensity": 0, "raman_active": false, "kinetic_energy": "Ni 93%"}, {"frequency_cm-1": 161, "symmetry": "Ag", "relative_intensity": null, "raman_active": true, "kinetic_energy": "Ni 78%"}, {"frequency_cm-1": 163, "symmetry": "Au", "relative_intensity": null, "raman_active": false, "kinetic_energy": "Ni 81%"}, {"frequency_cm-1": 165, "symmetry": "B2u (∥ b)", "relative_intensity": 0, "raman_active": false, "kinetic_energy": "Ni 59%, Sn 31%"}, {"frequency_cm-1": 165, "symmetry": "B3u (∥ a)", "relative_intensity": 0, "raman_active": false, "kinetic_energy": "Ni 72%, Sn 16%"}, {"frequency_cm-1": 166, "symmetry": "B3g", "relative_intensity": null, "raman_active": true, "kinetic_energy": "Ni 92%"}, {"frequency_cm-1": 169, "symmetry": "B2g", "relative_intensity": null, "raman_active": true, "kinetic_energy": "Ni 73%, Sn 20%"}, {"frequency_cm-1": 171, "symmetry": "B1u (∥ c)", "relative_intensity": 0, "raman_active": false, "kinetic_energy": "Ni 78%"}, {"frequency_cm-1": 171, "symmetry": "B1g", "relative_intensity": null, "raman_active": true, "kinetic_energy": "Ni 92%"}, {"frequency_cm-1": 171, "symmetry": "Ag", "relative_intensity": null, "raman_active": true, "kinetic_energy": "Ni 64%, Sn 18%, O 15%"}, {"frequency_cm-1": 171, "symmetry": "B2u (∥ b)", "relative_intensity": 0, "raman_active": false, "kinetic_energy": "Ni 87%"}, {"frequency_cm-1": 175, "symmetry": "Ag", "relative_intensity": null, "raman_active": true, "kinetic_energy": "Ni 90%"}, {"frequency_cm-1": 175, "symmetry": "Au", "relative_intensity": null, "raman_active": false, "kinetic_energy": "Ni 83%"}, {"frequency_cm-1": 176, "symmetry": "B2g", "relative_intensity": null, "raman_active": true, "kinetic_energy": "Ni 89%"}, {"frequency_cm-1": 177, "symmetry": "Au", "relative_intensity": null, "raman_active": false, "kinetic_energy": "Ni 91%"}, {"frequency_cm-1": 183, "symmetry": "B2u (∥ b)", "relative_intensity": 0, "raman_active": false, "kinetic_energy": "Ni 94%"}, {"frequency_cm-1": 184, "symmetry": "B2g", "relative_intensity": null, "raman_active": true, "kinetic_energy": "Ni 48%, Sn 34%, O 15%"}, {"frequency_cm-1": 185, "symmetry": "B3u (∥ a)", "relative_intensity": 0, "raman_active": false, "kinetic_energy": "Ni 70%, Sn 17%"}, {"frequency_cm-1": 188, "symmetry": "B1u (∥ c)", "relative_intensity": 0, "raman_active": false, "kinetic_energy": "Ni 75%, Sn 21%"}, {"frequency_cm-1": 192, "symmetry": "B3u (∥ a)", "relative_intensity": 0, "raman_active": false, "kinetic_energy": "Ni 75%"}, {"frequency_cm-1": 193, "symmetry": "B2g", "relative_intensity": null, "raman_active": true, "kinetic_energy": "Ni 75%, O 17%"}, {"frequency_cm-1": 200, "symmetry": "B3u (∥ a)", "relative_intensity": 0, "raman_active": false, "kinetic_energy": "Ni 77%, O 16%"}, {"frequency_cm-1": 201, "symmetry": "Ag", "relative_intensity": null, "raman_active": true, "kinetic_energy": "Ni 67%, Sn 20%"}, {"frequency_cm-1": 205, "symmetry": "B3g", "relative_intensity": null, "raman_active": true, "kinetic_energy": "Ni 74%, O 20%"}, {"frequency_cm-1": 205, "symmetry": "B2u (∥ b)", "relative_intensity": 0, "raman_active": false, "kinetic_energy": "Ni 85%"}, {"frequency_cm-1": 210, "symmetry": "B2g", "relative_intensity": null, "raman_active": true, "kinetic_energy": "Ni 76%"}, {"frequency_cm-1": 211, "symmetry": "B1g", "relative_intensity": null, "raman_active": true, "kinetic_energy": "Ni 83%"}, {"frequency_cm-1": 214, "symmetry": "Au", "relative_intensity": null, "raman_active": false, "kinetic_energy": "Ni 81%, O 16%"}, {"frequency_cm-1": 216, "symmetry": "B2g", "relative_intensity": null, "raman_active": true, "kinetic_energy": "Ni 64%, Sn 20%, O 15%"}, {"frequency_cm-1": 217, "symmetry": "Au", "relative_intensity": null, "raman_active": false, "kinetic_energy": "Ni 81%, O 16%"}, {"frequency_cm-1": 219, "symmetry": "B3u (∥ a)", "relative_intensity": 0, "raman_active": false, "kinetic_energy": "Ni 84%"}, {"frequency_cm-1": 226, "symmetry": "B1u (∥ c)", "relative_intensity": 0, "raman_active": false, "kinetic_energy": "Ni 86%"}, {"frequency_cm-1": 227, "symmetry": "Ag", "relative_intensity": null, "raman_active": true, "kinetic_energy": "Ni 61%, O 23%"}, {"frequency_cm-1": 233, "symmetry": "B3g", "relative_intensity": null, "raman_active": true, "kinetic_energy": "O 70%, B 19%", "motion": "shifts BO₃ groups"}, {"frequency_cm-1": 236, "symmetry": "B2u (∥ b)", "relative_intensity": 0, "raman_active": false, "kinetic_energy": "Ni 68%, O 24%"}, {"frequency_cm-1": 236, "symmetry": "B3u (∥ a)", "relative_intensity": 0, "raman_active": false, "kinetic_energy": "Ni 79%"}, {"frequency_cm-1": 236, "symmetry": "B1g", "relative_intensity": null, "raman_active": true, "kinetic_energy": "O 72%", "motion": "shifts BO₃ groups"}, {"frequency_cm-1": 239, "symmetry": "B3g", "relative_intensity": null, "raman_active": true, "kinetic_energy": "Ni 75%, O 19%"}, {"frequency_cm-1": 240, "symmetry": "Au", "relative_intensity": null, "raman_active": false, "kinetic_energy": "O 67%, Ni 18%, B 16%", "motion": "shifts BO₃ groups"}, {"frequency_cm-1": 240, "symmetry": "B1u (∥ c)", "relative_intensity": 0, "raman_active": false, "kinetic_energy": "Ni 89%"}, {"frequency_cm-1": 250, "symmetry": "B1u (∥ c)", "relative_intensity": 0, "raman_active": false, "kinetic_energy": "Ni 85%"}, {"frequency_cm-1": 251, "symmetry": "B3u (∥ a)", "relative_intensity": 0, "raman_active": false, "kinetic_energy": "Ni 72%, O 19%"}, {"frequency_cm-1": 251, "symmetry": "B2u (∥ b)", "relative_intensity": 27, "raman_active": false, "kinetic_energy": "O 71%, Ni 16%", "motion": "stretches Ni–O"}, {"frequency_cm-1": 254, "symmetry": "B1g", "relative_intensity": null, "raman_active": true, "kinetic_energy": "O 62%, Ni 36%"}, {"frequency_cm-1": 259, "symmetry": "Ag", "relative_intensity": null, "raman_active": true, "kinetic_energy": "Ni 66%, O 27%"}, {"frequency_cm-1": 260, "symmetry": "B2g", "relative_intensity": null, "raman_active": true, "kinetic_energy": "Ni 82%"}, {"frequency_cm-1": 264, "symmetry": "B1u (∥ c)", "relative_intensity": 0, "raman_active": false, "kinetic_energy": "Ni 67%, O 20%"}, {"frequency_cm-1": 265, "symmetry": "B1g", "relative_intensity": null, "raman_active": true, "kinetic_energy": "Ni 47%, O 42%"}, {"frequency_cm-1": 266, "symmetry": "B3g", "relative_intensity": null, "raman_active": true, "kinetic_energy": "O 84%, Ni 15%", "motion": "turns BO₃ groups"}, {"frequency_cm-1": 267, "symmetry": "B2g", "relative_intensity": null, "raman_active": true, "kinetic_energy": "Ni 72%, O 16%"}, {"frequency_cm-1": 268, "symmetry": "B3u (∥ a)", "relative_intensity": 0, "raman_active": false, "kinetic_energy": "O 44%, Ni 44%"}, {"frequency_cm-1": 271, "symmetry": "B2u (∥ b)", "relative_intensity": 9, "raman_active": false, "kinetic_energy": "O 77%, Ni 16%", "motion": "turns BO₃ groups"}, {"frequency_cm-1": 273, "symmetry": "B3u (∥ a)", "relative_intensity": 0, "raman_active": false, "kinetic_energy": "Ni 70%, O 18%"}, {"frequency_cm-1": 275, "symmetry": "Ag", "relative_intensity": null, "raman_active": true, "kinetic_energy": "Ni 51%, O 37%"}, {"frequency_cm-1": 276, "symmetry": "Au", "relative_intensity": null, "raman_active": false, "kinetic_energy": "O 79%, Ni 18%", "motion": "turns BO₃ groups"}, {"frequency_cm-1": 278, "symmetry": "B3g", "relative_intensity": null, "raman_active": true, "kinetic_energy": "O 79%, Ni 17%", "motion": "turns BO₃ groups"}, {"frequency_cm-1": 279, "symmetry": "B2g", "relative_intensity": null, "raman_active": true, "kinetic_energy": "O 73%", "motion": "shifts BO₃ groups"}, {"frequency_cm-1": 279, "symmetry": "B1u (∥ c)", "relative_intensity": 0, "raman_active": false, "kinetic_energy": "O 60%, Ni 25%", "motion": "shifts BO₃ groups"}, {"frequency_cm-1": 280, "symmetry": "B1g", "relative_intensity": null, "raman_active": true, "kinetic_energy": "O 60%, Ni 34%", "motion": "stretches Ni–O"}, {"frequency_cm-1": 282, "symmetry": "Ag", "relative_intensity": null, "raman_active": true, "kinetic_energy": "Ni 57%, O 22%, Sn 19%"}, {"frequency_cm-1": 285, "symmetry": "B1g", "relative_intensity": null, "raman_active": true, "kinetic_energy": "O 52%, Ni 31%", "motion": "stretches Ni–O"}, {"frequency_cm-1": 291, "symmetry": "B3g", "relative_intensity": null, "raman_active": true, "kinetic_energy": "O 63%, Ni 24%", "motion": "stretches Ni–O"}, {"frequency_cm-1": 291, "symmetry": "B2u (∥ b)", "relative_intensity": 4, "raman_active": false, "kinetic_energy": "O 76%", "motion": "stretches Ni–O"}, {"frequency_cm-1": 292, "symmetry": "B1u (∥ c)", "relative_intensity": 0, "raman_active": false, "kinetic_energy": "Ni 51%, O 33%"}, {"frequency_cm-1": 295, "symmetry": "Au", "relative_intensity": null, "raman_active": false, "kinetic_energy": "O 63%, Ni 27%", "motion": "stretches Ni–O"}, {"frequency_cm-1": 297, "symmetry": "B1u (∥ c)", "relative_intensity": 0, "raman_active": false, "kinetic_energy": "Ni 67%, O 25%"}, {"frequency_cm-1": 299, "symmetry": "B1u (∥ c)", "relative_intensity": 1, "raman_active": false, "kinetic_energy": "O 53%, Ni 38%", "motion": "stretches Ni–O"}, {"frequency_cm-1": 300, "symmetry": "Ag", "relative_intensity": null, "raman_active": true, "kinetic_energy": "O 62%, Ni 28%", "motion": "shifts BO₃ groups"}, {"frequency_cm-1": 300, "symmetry": "B2u (∥ b)", "relative_intensity": 1, "raman_active": false, "kinetic_energy": "O 68%, Ni 26%", "motion": "stretches Ni–O"}, {"frequency_cm-1": 302, "symmetry": "Au", "relative_intensity": null, "raman_active": false, "kinetic_energy": "O 78%, Ni 17%", "motion": "turns BO₃ groups"}, {"frequency_cm-1": 305, "symmetry": "B2g", "relative_intensity": null, "raman_active": true, "kinetic_energy": "O 66%, Ni 23%", "motion": "shifts BO₃ groups"}, {"frequency_cm-1": 306, "symmetry": "B2g", "relative_intensity": null, "raman_active": true, "kinetic_energy": "O 73%", "motion": "shifts BO₃ groups"}, {"frequency_cm-1": 308, "symmetry": "B2u (∥ b)", "relative_intensity": 0, "raman_active": false, "kinetic_energy": "Ni 56%, O 29%"}, {"frequency_cm-1": 309, "symmetry": "Ag", "relative_intensity": null, "raman_active": true, "kinetic_energy": "O 71%, Ni 18%", "motion": "shifts BO₃ groups"}, {"frequency_cm-1": 309, "symmetry": "B3u (∥ a)", "relative_intensity": 32, "raman_active": false, "kinetic_energy": "O 63%, Ni 27%", "motion": "shifts BO₃ groups"}, {"frequency_cm-1": 309, "symmetry": "B1u (∥ c)", "relative_intensity": 0, "raman_active": false, "kinetic_energy": "Ni 45%, O 41%"}, {"frequency_cm-1": 313, "symmetry": "Ag", "relative_intensity": null, "raman_active": true, "kinetic_energy": "O 76%", "motion": "shifts BO₃ groups"}, {"frequency_cm-1": 316, "symmetry": "B3g", "relative_intensity": null, "raman_active": true, "kinetic_energy": "O 46%, Ni 38%", "motion": "stretches Ni–O"}, {"frequency_cm-1": 319, "symmetry": "B3u (∥ a)", "relative_intensity": 16, "raman_active": false, "kinetic_energy": "O 73%, Ni 19%", "motion": "stretches Ni–O"}, {"frequency_cm-1": 323, "symmetry": "Au", "relative_intensity": null, "raman_active": false, "kinetic_energy": "O 69%, Ni 17%", "motion": "stretches Ni–O"}, {"frequency_cm-1": 325, "symmetry": "B1g", "relative_intensity": null, "raman_active": true, "kinetic_energy": "O 90%", "motion": "stretches Ni–O"}, {"frequency_cm-1": 330, "symmetry": "B1u (∥ c)", "relative_intensity": 21, "raman_active": false, "kinetic_energy": "O 74%, Ni 21%", "motion": "stretches Ni–O"}, {"frequency_cm-1": 331, "symmetry": "B2g", "relative_intensity": null, "raman_active": true, "kinetic_energy": "O 86%", "motion": "stretches Ni–O"}, {"frequency_cm-1": 331, "symmetry": "B1g", "relative_intensity": null, "raman_active": true, "kinetic_energy": "O 96%", "motion": "turns BO₃ groups"}, {"frequency_cm-1": 332, "symmetry": "B3u (∥ a)", "relative_intensity": 2, "raman_active": false, "kinetic_energy": "O 76%", "motion": "stretches Ni–O"}, {"frequency_cm-1": 339, "symmetry": "B2u (∥ b)", "relative_intensity": 0, "raman_active": false, "kinetic_energy": "O 89%", "motion": "turns BO₃ groups"}, {"frequency_cm-1": 347, "symmetry": "B3u (∥ a)", "relative_intensity": 2, "raman_active": false, "kinetic_energy": "Ni 77%"}, {"frequency_cm-1": 347, "symmetry": "Au", "relative_intensity": null, "raman_active": false, "kinetic_energy": "O 52%, Ni 38%", "motion": "stretches Ni–O"}, {"frequency_cm-1": 350, "symmetry": "Au", "relative_intensity": null, "raman_active": false, "kinetic_energy": "O 91%", "motion": "turns BO₃ groups"}, {"frequency_cm-1": 350, "symmetry": "B3g", "relative_intensity": null, "raman_active": true, "kinetic_energy": "O 95%", "motion": "turns BO₃ groups"}, {"frequency_cm-1": 362, "symmetry": "Ag", "relative_intensity": null, "raman_active": true, "kinetic_energy": "O 95%", "motion": "turns BO₃ groups"}, {"frequency_cm-1": 364, "symmetry": "B2u (∥ b)", "relative_intensity": 6, "raman_active": false, "kinetic_energy": "O 92%", "motion": "turns BO₃ groups"}, {"frequency_cm-1": 365, "symmetry": "B1g", "relative_intensity": null, "raman_active": true, "kinetic_energy": "O 85%", "motion": "stretches Ni–O"}, {"frequency_cm-1": 367, "symmetry": "B3g", "relative_intensity": null, "raman_active": true, "kinetic_energy": "O 91%", "motion": "stretches Ni–O"}, {"frequency_cm-1": 369, "symmetry": "B1u (∥ c)", "relative_intensity": 4, "raman_active": false, "kinetic_energy": "O 94%", "motion": "turns BO₃ groups"}, {"frequency_cm-1": 374, "symmetry": "B3u (∥ a)", "relative_intensity": 2, "raman_active": false, "kinetic_energy": "O 88%"}, {"frequency_cm-1": 376, "symmetry": "B2g", "relative_intensity": null, "raman_active": true, "kinetic_energy": "O 88%"}, {"frequency_cm-1": 377, "symmetry": "Au", "relative_intensity": null, "raman_active": false, "kinetic_energy": "O 89%", "motion": "stretches Ni–O"}, {"frequency_cm-1": 382, "symmetry": "B1g", "relative_intensity": null, "raman_active": true, "kinetic_energy": "O 77%", "motion": "stretches Ni–O"}, {"frequency_cm-1": 390, "symmetry": "B3g", "relative_intensity": null, "raman_active": true, "kinetic_energy": "O 82%", "motion": "stretches Ni–O"}, {"frequency_cm-1": 391, "symmetry": "B2g", "relative_intensity": null, "raman_active": true, "kinetic_energy": "O 83%"}, {"frequency_cm-1": 392, "symmetry": "B2u (∥ b)", "relative_intensity": 5, "raman_active": false, "kinetic_energy": "O 87%", "motion": "stretches Ni–O"}, {"frequency_cm-1": 393, "symmetry": "B3u (∥ a)", "relative_intensity": 0, "raman_active": false, "kinetic_energy": "O 85%"}, {"frequency_cm-1": 395, "symmetry": "B1u (∥ c)", "relative_intensity": 39, "raman_active": false, "kinetic_energy": "O 79%"}, {"frequency_cm-1": 400, "symmetry": "Ag", "relative_intensity": null, "raman_active": true, "kinetic_energy": "O 84%", "motion": "turns BO₃ groups"}, {"frequency_cm-1": 428, "symmetry": "B1u (∥ c)", "relative_intensity": 0, "raman_active": false, "kinetic_energy": "O 86%", "motion": "stretches Ni–O"}, {"frequency_cm-1": 433, "symmetry": "B2g", "relative_intensity": null, "raman_active": true, "kinetic_energy": "O 93%", "motion": "stretches Ni–O"}, {"frequency_cm-1": 439, "symmetry": "B3u (∥ a)", "relative_intensity": 28, "raman_active": false, "kinetic_energy": "O 89%", "motion": "stretches Ni–O"}, {"frequency_cm-1": 439, "symmetry": "B3g", "relative_intensity": null, "raman_active": true, "kinetic_energy": "O 88%", "motion": "stretches Ni–O"}, {"frequency_cm-1": 442, "symmetry": "B1g", "relative_intensity": null, "raman_active": true, "kinetic_energy": "O 89%", "motion": "stretches Ni–O"}, {"frequency_cm-1": 442, "symmetry": "Ag", "relative_intensity": null, "raman_active": true, "kinetic_energy": "O 89%", "motion": "stretches Ni–O"}, {"frequency_cm-1": 449, "symmetry": "Au", "relative_intensity": null, "raman_active": false, "kinetic_energy": "O 83%", "motion": "stretches Ni–O"}, {"frequency_cm-1": 450, "symmetry": "B2u (∥ b)", "relative_intensity": 25, "raman_active": false, "kinetic_energy": "O 86%", "motion": "stretches Ni–O"}, {"frequency_cm-1": 459, "symmetry": "B2g", "relative_intensity": null, "raman_active": true, "kinetic_energy": "O 89%", "motion": "stretches Ni–O"}, {"frequency_cm-1": 460, "symmetry": "Ag", "relative_intensity": null, "raman_active": true, "kinetic_energy": "O 86%", "motion": "stretches Ni–O"}, {"frequency_cm-1": 463, "symmetry": "B2u (∥ b)", "relative_intensity": 0, "raman_active": false, "kinetic_energy": "O 86%", "motion": "stretches Ni–O"}, {"frequency_cm-1": 465, "symmetry": "B3g", "relative_intensity": null, "raman_active": true, "kinetic_energy": "O 94%", "motion": "stretches Ni–O"}, {"frequency_cm-1": 466, "symmetry": "B1g", "relative_intensity": null, "raman_active": true, "kinetic_energy": "O 88%", "motion": "stretches Ni–O"}, {"frequency_cm-1": 469, "symmetry": "Au", "relative_intensity": null, "raman_active": false, "kinetic_energy": "O 94%", "motion": "stretches Ni–O"}, {"frequency_cm-1": 472, "symmetry": "B3u (∥ a)", "relative_intensity": 4, "raman_active": false, "kinetic_energy": "O 82%, Ni 17%", "motion": "stretches Ni–O"}, {"frequency_cm-1": 475, "symmetry": "B1u (∥ c)", "relative_intensity": 18, "raman_active": false, "kinetic_energy": "O 88%", "motion": "stretches Ni–O"}, {"frequency_cm-1": 485, "symmetry": "Ag", "relative_intensity": null, "raman_active": true, "kinetic_energy": "O 94%", "motion": "stretches Ni–O"}, {"frequency_cm-1": 488, "symmetry": "B2u (∥ b)", "relative_intensity": 0, "raman_active": false, "kinetic_energy": "O 97%", "motion": "stretches Sn–O and Ni–O"}, {"frequency_cm-1": 493, "symmetry": "Au", "relative_intensity": null, "raman_active": false, "kinetic_energy": "O 95%", "motion": "stretches Ni–O and Sn–O"}, {"frequency_cm-1": 499, "symmetry": "B2g", "relative_intensity": null, "raman_active": true, "kinetic_energy": "O 91%", "motion": "stretches Ni–O"}, {"frequency_cm-1": 505, "symmetry": "B1u (∥ c)", "relative_intensity": 8, "raman_active": false, "kinetic_energy": "O 88%", "motion": "stretches Ni–O"}, {"frequency_cm-1": 509, "symmetry": "B3u (∥ a)", "relative_intensity": 7, "raman_active": false, "kinetic_energy": "O 84%", "motion": "stretches Ni–O"}, {"frequency_cm-1": 513, "symmetry": "B3g", "relative_intensity": null, "raman_active": true, "kinetic_energy": "O 95%"}, {"frequency_cm-1": 515, "symmetry": "B1g", "relative_intensity": null, "raman_active": true, "kinetic_energy": "O 97%"}, {"frequency_cm-1": 521, "symmetry": "B2u (∥ b)", "relative_intensity": 24, "raman_active": false, "kinetic_energy": "O 88%", "motion": "stretches Ni–O"}, {"frequency_cm-1": 526, "symmetry": "Au", "relative_intensity": null, "raman_active": false, "kinetic_energy": "O 89%", "motion": "stretches Ni–O"}, {"frequency_cm-1": 537, "symmetry": "B1g", "relative_intensity": null, "raman_active": true, "kinetic_energy": "O 96%", "motion": "stretches Ni–O"}, {"frequency_cm-1": 543, "symmetry": "B3g", "relative_intensity": null, "raman_active": true, "kinetic_energy": "O 93%", "motion": "stretches Ni–O"}, {"frequency_cm-1": 548, "symmetry": "Ag", "relative_intensity": null, "raman_active": true, "kinetic_energy": "O 94%", "motion": "stretches Ni–O"}, {"frequency_cm-1": 549, "symmetry": "B1u (∥ c)", "relative_intensity": 10, "raman_active": false, "kinetic_energy": "O 92%", "motion": "stretches Ni–O"}, {"frequency_cm-1": 552, "symmetry": "B2g", "relative_intensity": null, "raman_active": true, "kinetic_energy": "O 88%", "motion": "stretches Ni–O"}, {"frequency_cm-1": 554, "symmetry": "B3u (∥ a)", "relative_intensity": 7, "raman_active": false, "kinetic_energy": "O 93%", "motion": "stretches Ni–O and Sn–O"}, {"frequency_cm-1": 580, "symmetry": "B3u (∥ a)", "relative_intensity": 6, "raman_active": false, "kinetic_energy": "O 92%", "motion": "stretches Ni–O"}, {"frequency_cm-1": 585, "symmetry": "B1u (∥ c)", "relative_intensity": 5, "raman_active": false, "kinetic_energy": "O 93%", "motion": "stretches Sn–O and Ni–O"}, {"frequency_cm-1": 594, "symmetry": "Ag", "relative_intensity": null, "raman_active": true, "kinetic_energy": "O 94%", "motion": "stretches Ni–O and Sn–O"}, {"frequency_cm-1": 597, "symmetry": "B2g", "relative_intensity": null, "raman_active": true, "kinetic_energy": "O 92%", "motion": "stretches Ni–O"}, {"frequency_cm-1": 600, "symmetry": "Ag", "relative_intensity": null, "raman_active": true, "kinetic_energy": "O 91%", "motion": "bends BO₃ groups"}, {"frequency_cm-1": 605, "symmetry": "B1u (∥ c)", "relative_intensity": 0, "raman_active": false, "kinetic_energy": "O 92%", "motion": "bends BO₃ groups"}, {"frequency_cm-1": 610, "symmetry": "B2g", "relative_intensity": null, "raman_active": true, "kinetic_energy": "O 94%", "motion": "bends BO₃ groups"}, {"frequency_cm-1": 616, "symmetry": "B3u (∥ a)", "relative_intensity": 2, "raman_active": false, "kinetic_energy": "O 94%", "motion": "bends BO₃ groups"}, {"frequency_cm-1": 617, "symmetry": "Ag", "relative_intensity": null, "raman_active": true, "kinetic_energy": "O 94%"}, {"frequency_cm-1": 620, "symmetry": "B1u (∥ c)", "relative_intensity": 2, "raman_active": false, "kinetic_energy": "O 91%", "motion": "bends BO₃ groups"}, {"frequency_cm-1": 621, "symmetry": "B3u (∥ a)", "relative_intensity": 2, "raman_active": false, "kinetic_energy": "O 92%", "motion": "bends BO₃ groups"}, {"frequency_cm-1": 628, "symmetry": "B2g", "relative_intensity": null, "raman_active": true, "kinetic_energy": "O 88%"}, {"frequency_cm-1": 628, "symmetry": "Ag", "relative_intensity": null, "raman_active": true, "kinetic_energy": "O 90%", "motion": "bends BO₃ groups"}, {"frequency_cm-1": 633, "symmetry": "B2g", "relative_intensity": null, "raman_active": true, "kinetic_energy": "O 92%", "motion": "bends BO₃ groups"}, {"frequency_cm-1": 633, "symmetry": "B3g", "relative_intensity": null, "raman_active": true, "kinetic_energy": "O 93%", "motion": "stretches Ni–O and Sn–O"}, {"frequency_cm-1": 634, "symmetry": "B1g", "relative_intensity": null, "raman_active": true, "kinetic_energy": "O 92%", "motion": "stretches Sn–O and Ni–O"}, {"frequency_cm-1": 637, "symmetry": "B2u (∥ b)", "relative_intensity": 11, "raman_active": false, "kinetic_energy": "O 91%", "motion": "stretches Sn–O and Ni–O"}, {"frequency_cm-1": 638, "symmetry": "Au", "relative_intensity": null, "raman_active": false, "kinetic_energy": "O 93%", "motion": "stretches Ni–O and Sn–O"}, {"frequency_cm-1": 639, "symmetry": "B3u (∥ a)", "relative_intensity": 0, "raman_active": false, "kinetic_energy": "O 92%", "motion": "bends BO₃ groups"}, {"frequency_cm-1": 640, "symmetry": "B1u (∥ c)", "relative_intensity": 0, "raman_active": false, "kinetic_energy": "O 91%", "motion": "bends BO₃ groups"}, {"frequency_cm-1": 643, "symmetry": "Ag", "relative_intensity": null, "raman_active": true, "kinetic_energy": "O 92%", "motion": "bends BO₃ groups"}, {"frequency_cm-1": 647, "symmetry": "B3u (∥ a)", "relative_intensity": 7, "raman_active": false, "kinetic_energy": "O 92%", "motion": "bends BO₃ groups"}, {"frequency_cm-1": 654, "symmetry": "B2g", "relative_intensity": null, "raman_active": true, "kinetic_energy": "O 93%", "motion": "bends BO₃ groups"}, {"frequency_cm-1": 660, "symmetry": "B1u (∥ c)", "relative_intensity": 3, "raman_active": false, "kinetic_energy": "O 94%"}, {"frequency_cm-1": 666, "symmetry": "B3u (∥ a)", "relative_intensity": 0, "raman_active": false, "kinetic_energy": "O 95%", "motion": "stretches Sn–O and Ni–O"}, {"frequency_cm-1": 667, "symmetry": "Ag", "relative_intensity": null, "raman_active": true, "kinetic_energy": "O 94%", "motion": "bends BO₃ groups"}, {"frequency_cm-1": 668, "symmetry": "B2g", "relative_intensity": null, "raman_active": true, "kinetic_energy": "O 94%"}, {"frequency_cm-1": 669, "symmetry": "B1u (∥ c)", "relative_intensity": 2, "raman_active": false, "kinetic_energy": "O 90%", "motion": "bends BO₃ groups"}, {"frequency_cm-1": 696, "symmetry": "B3g", "relative_intensity": null, "raman_active": true, "kinetic_energy": "B 78%, O 22%", "motion": "bends BO₃ groups"}, {"frequency_cm-1": 696, "symmetry": "Au", "relative_intensity": null, "raman_active": false, "kinetic_energy": "B 77%, O 23%", "motion": "bends BO₃ groups"}, {"frequency_cm-1": 696, "symmetry": "B1g", "relative_intensity": null, "raman_active": true, "kinetic_energy": "B 77%, O 23%", "motion": "bends BO₃ groups"}, {"frequency_cm-1": 697, "symmetry": "B2u (∥ b)", "relative_intensity": 22, "raman_active": false, "kinetic_energy": "B 77%, O 23%", "motion": "bends BO₃ groups"}, {"frequency_cm-1": 763, "symmetry": "B3g", "relative_intensity": null, "raman_active": true, "kinetic_energy": "B 77%, O 23%", "motion": "bends BO₃ groups"}, {"frequency_cm-1": 763, "symmetry": "Au", "relative_intensity": null, "raman_active": false, "kinetic_energy": "B 78%, O 22%", "motion": "bends BO₃ groups"}, {"frequency_cm-1": 764, "symmetry": "B2u (∥ b)", "relative_intensity": 0, "raman_active": false, "kinetic_energy": "B 77%, O 23%", "motion": "bends BO₃ groups"}, {"frequency_cm-1": 765, "symmetry": "B1g", "relative_intensity": null, "raman_active": true, "kinetic_energy": "B 76%, O 23%", "motion": "bends BO₃ groups"}, {"frequency_cm-1": 924, "symmetry": "B2g", "relative_intensity": null, "raman_active": true, "kinetic_energy": "O 99%", "motion": "stretches B–O symmetrically"}, {"frequency_cm-1": 926, "symmetry": "B1u (∥ c)", "relative_intensity": 2, "raman_active": false, "kinetic_energy": "O 99%", "motion": "stretches B–O symmetrically"}, {"frequency_cm-1": 927, "symmetry": "Ag", "relative_intensity": null, "raman_active": true, "kinetic_energy": "O 99%", "motion": "stretches B–O symmetrically"}, {"frequency_cm-1": 930, "symmetry": "B3u (∥ a)", "relative_intensity": 0, "raman_active": false, "kinetic_energy": "O 99%", "motion": "stretches B–O symmetrically"}, {"frequency_cm-1": 939, "symmetry": "B1u (∥ c)", "relative_intensity": 0, "raman_active": false, "kinetic_energy": "O 99%", "motion": "stretches B–O symmetrically"}, {"frequency_cm-1": 940, "symmetry": "B2g", "relative_intensity": null, "raman_active": true, "kinetic_energy": "O 99%", "motion": "stretches B–O symmetrically"}, {"frequency_cm-1": 941, "symmetry": "Ag", "relative_intensity": null, "raman_active": true, "kinetic_energy": "O 99%", "motion": "stretches B–O symmetrically"}, {"frequency_cm-1": 945, "symmetry": "B3u (∥ a)", "relative_intensity": 0, "raman_active": false, "kinetic_energy": "O 98%", "motion": "stretches B–O symmetrically"}, {"frequency_cm-1": 1171, "symmetry": "B1u (∥ c)", "relative_intensity": 60, "raman_active": false, "kinetic_energy": "B 74%, O 26%", "motion": "stretches B–O antisymmetrically"}, {"frequency_cm-1": 1178, "symmetry": "B3u (∥ a)", "relative_intensity": 41, "raman_active": false, "kinetic_energy": "B 73%, O 27%", "motion": "stretches B–O antisymmetrically"}, {"frequency_cm-1": 1178, "symmetry": "Ag", "relative_intensity": null, "raman_active": true, "kinetic_energy": "B 73%, O 27%", "motion": "stretches B–O antisymmetrically"}, {"frequency_cm-1": 1179, "symmetry": "B2g", "relative_intensity": null, "raman_active": true, "kinetic_energy": "B 74%, O 26%", "motion": "stretches B–O antisymmetrically"}, {"frequency_cm-1": 1191, "symmetry": "Ag", "relative_intensity": null, "raman_active": true, "kinetic_energy": "B 73%, O 26%", "motion": "stretches B–O antisymmetrically"}, {"frequency_cm-1": 1200, "symmetry": "B1u (∥ c)", "relative_intensity": 33, "raman_active": false, "kinetic_energy": "B 72%, O 28%", "motion": "stretches B–O antisymmetrically"}, {"frequency_cm-1": 1204, "symmetry": "B3u (∥ a)", "relative_intensity": 0, "raman_active": false, "kinetic_energy": "B 73%, O 27%", "motion": "stretches B–O antisymmetrically"}, {"frequency_cm-1": 1212, "symmetry": "B2g", "relative_intensity": null, "raman_active": true, "kinetic_energy": "B 73%, O 27%", "motion": "stretches B–O antisymmetrically"}, {"frequency_cm-1": 1254, "symmetry": "Ag", "relative_intensity": null, "raman_active": true, "kinetic_energy": "B 75%, O 25%", "motion": "stretches B–O antisymmetrically"}, {"frequency_cm-1": 1257, "symmetry": "B3u (∥ a)", "relative_intensity": 100, "raman_active": false, "kinetic_energy": "B 75%, O 24%", "motion": "stretches B–O antisymmetrically"}, {"frequency_cm-1": 1272, "symmetry": "B1u (∥ c)", "relative_intensity": 77, "raman_active": false, "kinetic_energy": "B 75%, O 25%", "motion": "stretches B–O antisymmetrically"}, {"frequency_cm-1": 1309, "symmetry": "B1u (∥ c)", "relative_intensity": 8, "raman_active": false, "kinetic_energy": "B 73%, O 27%", "motion": "stretches B–O antisymmetrically"}, {"frequency_cm-1": 1310, "symmetry": "B3u (∥ a)", "relative_intensity": 37, "raman_active": false, "kinetic_energy": "B 74%, O 26%", "motion": "stretches B–O antisymmetrically"}, {"frequency_cm-1": 1313, "symmetry": "Ag", "relative_intensity": null, "raman_active": true, "kinetic_energy": "B 74%, O 26%", "motion": "stretches B–O antisymmetrically"}, {"frequency_cm-1": 1326, "symmetry": "B2g", "relative_intensity": null, "raman_active": true, "kinetic_energy": "B 73%, O 27%", "motion": "stretches B–O antisymmetrically"}, {"frequency_cm-1": 1342, "symmetry": "B2g", "relative_intensity": null, "raman_active": true, "kinetic_energy": "B 72%, O 28%", "motion": "stretches B–O antisymmetrically"}]}, "ground_state": {"method": "r²SCAN+U", "program": "dft", "energy_above_hull_meV_per_atom": 0, "magnetic_order": "antiferromagnetic"}, "notes_on_the_results": {"notes": ["The Born charges, as means over directions and each element's atoms, are 2.09 for Ni, 4.04 for Sn, 2.32 for B and −1.91 for O. A line's dipole needn't follow from the mean Born charges, since their principal values run from 0.63 to 3.23 for B and from −2.86 to −1.24 for O."]}, "run_times": {"this_property": ["r²SCAN+U finite-difference Γ-point phonons with their ground state (72 atoms, 12 k-points, spin-polarised): 2.4 h on 16 vCPUs (Intel Xeon).", "r²SCAN+U single point with Berry-phase polarisation, 66 runs (72 atoms, 24 k-points, spin-polarised): 40 s to 4.0 min each on 16 vCPUs, summing to 2.2 h.", "HSE06 single point (72 atoms, 4 k-points, spin-polarised): 1.9 min on 16 vCPUs (Intel Xeon).", "HSE06 DFPT permittivity and Born charges with their ground state (72 atoms, 4 k-points, further k-points of its own for the field's response, spin-polarised): 28 min on 32 vCPUs (Intel Xeon).", "Together these used 88 vCPU-hours."]}}